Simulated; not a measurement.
{"series": "on hydroxylated α-Al₂O₃(0001), with 15.3 bridging OH per nm²: MnL₂ binds at O–H and loses L as HL", "what_changes": "the ligand L", "about": "These values are gathered from the members' own records, and the series may have further members that aren't given here. A pair of members is compared in the methods that have both. The methods disagree on it if two put it in opposite orders, each by more than any stated margin, and it's otherwise too close to tell if one is within that margin. Signs are counted likewise. A percentage is null where the mean size is within the margin. Agreement between methods doesn't show that they're right.", "quantities": [{"quantity": "the barrier from the lowest earlier minimum on the surface to the saddle, in eV", "methods_and_checks": ["Plane-wave PAW DFT on slabs in the DFT code, with no zero-point terms. A learned potential proposed the structures, r²SCAN+rVV10 converged them, and any other method is a single point on those. This sort of step missed our check against measurements. Against 4 measured apparent activation energies, of silanes with silica's OH and of water with Al–CH₃, with zero-point terms added, r²SCAN+rVV10 was off by 0.27 eV on average (31% of their mean size), and too low in 2. On the same structures the error was 0.26 eV (30%) in HSE06-D3(BJ), 0.28 eV (33%) in rev-vdW-DF2, 0.48 eV (56%) in RPBE. Of 5 differences over 0.3 eV between those cases, r²SCAN+rVV10 had the right sign in 3, and was off by 0.45 eV (55%) on average. One reference was measured in supercritical CO₂, and one is our slope through two measured rates. No barrier of a metal precursor, or on a nitride, was checked. As a rough test of energies, one molecule's ligand exchanges in r²SCAN+rVV10 released this share of a whole cycle's measured heat, which includes the film's condensation: 72% for Al₂O₃. RPBE has no dispersion term, so can put a state that dispersion binds, as it does a large adsorbed molecule, far too high. The methods' agreement is therefore also counted without it."], "members": [{"member": "Cp", "note": "Only a later part of the step has a saddle."}, {"member": "EtCp", "note": "Its own record lists a doubt.", "r²SCAN+rVV10": 1.0, "HSE06-D3(BJ)": 1.08, "rev-vdW-DF2": 0.91, "RPBE": 0.92, "ωB97M-V": 1.18}, {"member": "iPr-amd", "note": "Its own record lists a doubt.", "r²SCAN+rVV10": 0.39, "HSE06-D3(BJ)": 0.4, "rev-vdW-DF2": 0.41, "RPBE": 0.79, "ωB97M-V": 0.4}], "agreement": {"margin": 0.03, "all methods but RPBE": {"on_each_member's_sign": {"agree": 2, "disagree": 0}, "on_each_pair's_order": {"agree": 1, "disagree": 0}}, "all methods": {"on_each_member's_sign": {"agree": 2, "disagree": 0}, "on_each_pair's_order": {"agree": 1, "disagree": 0}}, "HSE06-D3(BJ) against r²SCAN+rVV10": {"on_each_member's_sign": {"agree": 2, "disagree": 0}, "on_each_pair's_order": {"agree": 1, "disagree": 0}, "mean_difference": 0.045, "mean_absolute_difference_as_percent_of_the_mean_size": 6.5, "mean_absolute_difference_in_changes_between_members_as_percent_of_their_mean_size": 11.5}, "rev-vdW-DF2 against r²SCAN+rVV10": {"on_each_member's_sign": {"agree": 2, "disagree": 0}, "on_each_pair's_order": {"agree": 1, "disagree": 0}, "mean_difference": -0.035, "mean_absolute_difference_as_percent_of_the_mean_size": 7.9, "mean_absolute_difference_in_changes_between_members_as_percent_of_their_mean_size": 18.0}, "ωB97M-V against r²SCAN+rVV10": {"on_each_member's_sign": {"agree": 2, "disagree": 0}, "on_each_pair's_order": {"agree": 1, "disagree": 0}, "mean_difference": 0.095, "mean_absolute_difference_as_percent_of_the_mean_size": 13.7, "mean_absolute_difference_in_changes_between_members_as_percent_of_their_mean_size": 27.9}, "RPBE against r²SCAN+rVV10": {"on_each_member's_sign": {"agree": 2, "disagree": 0}, "on_each_pair's_order": {"agree": 1, "disagree": 0}, "mean_difference": 0.16, "mean_absolute_difference_as_percent_of_the_mean_size": 34.5, "mean_absolute_difference_in_changes_between_members_as_percent_of_their_mean_size": 78.7}}}, {"quantity": "the largest rise on the whole way from the reactants to the products, any desorption included, in eV", "methods_and_checks": ["Plane-wave PAW DFT on slabs in the DFT code, with no zero-point terms. A learned potential proposed the structures, r²SCAN+rVV10 converged them, and any other method is a single point on those. This sort of step missed our check against measurements. Against 4 measured apparent activation energies, of silanes with silica's OH and of water with Al–CH₃, with zero-point terms added, r²SCAN+rVV10 was off by 0.27 eV on average (31% of their mean size), and too low in 2. On the same structures the error was 0.26 eV (30%) in HSE06-D3(BJ), 0.28 eV (33%) in rev-vdW-DF2, 0.48 eV (56%) in RPBE. Of 5 differences over 0.3 eV between those cases, r²SCAN+rVV10 had the right sign in 3, and was off by 0.45 eV (55%) on average. One reference was measured in supercritical CO₂, and one is our slope through two measured rates. No barrier of a metal precursor, or on a nitride, was checked. As a rough test of energies, one molecule's ligand exchanges in r²SCAN+rVV10 released this share of a whole cycle's measured heat, which includes the film's condensation: 72% for Al₂O₃. RPBE has no dispersion term, so can put a state that dispersion binds, as it does a large adsorbed molecule, far too high. The methods' agreement is therefore also counted without it."], "members": [{"member": "Cp", "note": "Only a later part of the step has a saddle."}, {"member": "EtCp", "note": "Its own record lists a doubt.", "r²SCAN+rVV10": 1.0, "HSE06-D3(BJ)": 1.08, "rev-vdW-DF2": 0.91, "RPBE": 1.77, "ωB97M-V": 1.18}, {"member": "iPr-amd", "note": "Its own record lists a doubt.", "r²SCAN+rVV10": 1.12, "HSE06-D3(BJ)": 1.16, "rev-vdW-DF2": 0.95, "RPBE": 2.49, "ωB97M-V": 1.28}], "agreement": {"margin": 0.03, "all methods but RPBE": {"on_each_member's_sign": {"agree": 2, "disagree": 0}, "on_each_pair's_order": {"agree": 1, "disagree": 0}}, "all methods": {"on_each_member's_sign": {"agree": 2, "disagree": 0}, "on_each_pair's_order": {"agree": 1, "disagree": 0}}, "HSE06-D3(BJ) against r²SCAN+rVV10": {"on_each_member's_sign": {"agree": 2, "disagree": 0}, "on_each_pair's_order": {"agree": 1, "disagree": 0}, "mean_difference": 0.06, "mean_absolute_difference_as_percent_of_the_mean_size": 5.7, "mean_absolute_difference_in_changes_between_members_as_percent_of_their_mean_size": 33.3}, "rev-vdW-DF2 against r²SCAN+rVV10": {"on_each_member's_sign": {"agree": 2, "disagree": 0}, "on_each_pair's_order": {"agree": 1, "disagree": 0}, "mean_difference": -0.13, "mean_absolute_difference_as_percent_of_the_mean_size": 12.3, "mean_absolute_difference_in_changes_between_members_as_percent_of_their_mean_size": 66.7}, "ωB97M-V against r²SCAN+rVV10": {"on_each_member's_sign": {"agree": 2, "disagree": 0}, "on_each_pair's_order": {"agree": 1, "disagree": 0}, "mean_difference": 0.17, "mean_absolute_difference_as_percent_of_the_mean_size": 16.0, "mean_absolute_difference_in_changes_between_members_as_percent_of_their_mean_size": 16.7}, "RPBE against r²SCAN+rVV10": {"on_each_member's_sign": {"agree": 2, "disagree": 0}, "on_each_pair's_order": {"agree": 1, "disagree": 0}, "mean_difference": 1.07, "mean_absolute_difference_as_percent_of_the_mean_size": 100.9, "mean_absolute_difference_in_changes_between_members_as_percent_of_their_mean_size": 500.0}}}, {"quantity": "the saddle's energy from the gas, in eV", "methods_and_checks": ["Plane-wave PAW DFT on slabs in the DFT code, with no zero-point terms. A learned potential proposed the structures, r²SCAN+rVV10 converged them, and any other method is a single point on those. This sort of step missed our check against measurements. Against 4 measured apparent activation energies, of silanes with silica's OH and of water with Al–CH₃, with zero-point terms added, r²SCAN+rVV10 was off by 0.27 eV on average (31% of their mean size), and too low in 2. On the same structures the error was 0.26 eV (30%) in HSE06-D3(BJ), 0.28 eV (33%) in rev-vdW-DF2, 0.48 eV (56%) in RPBE. Of 5 differences over 0.3 eV between those cases, r²SCAN+rVV10 had the right sign in 3, and was off by 0.45 eV (55%) on average. One reference was measured in supercritical CO₂, and one is our slope through two measured rates. No barrier of a metal precursor, or on a nitride, was checked. As a rough test of energies, one molecule's ligand exchanges in r²SCAN+rVV10 released this share of a whole cycle's measured heat, which includes the film's condensation: 72% for Al₂O₃. RPBE has no dispersion term, so can put a state that dispersion binds, as it does a large adsorbed molecule, far too high. The methods' agreement is therefore also counted without it."], "members": [{"member": "Cp", "note": "Only a later part of the step has a saddle."}, {"member": "EtCp", "note": "Its own record lists a doubt.", "r²SCAN+rVV10": -0.51, "HSE06-D3(BJ)": -0.83, "rev-vdW-DF2": -0.33, "RPBE": 1.77, "ωB97M-V": -0.32}, {"member": "iPr-amd", "note": "Its own record lists a doubt.", "r²SCAN+rVV10": -1.05, "HSE06-D3(BJ)": -1.3, "rev-vdW-DF2": -0.73, "RPBE": 2.49, "ωB97M-V": -1.29}], "agreement": {"margin": 0.03, "all methods but RPBE": {"on_each_member's_sign": {"agree": 2, "disagree": 0}, "on_each_pair's_order": {"agree": 1, "disagree": 0}}, "all methods": {"on_each_member's_sign": {"agree": 0, "disagree": 2}, "on_each_pair's_order": {"agree": 0, "disagree": 1}}, "HSE06-D3(BJ) against r²SCAN+rVV10": {"on_each_member's_sign": {"agree": 2, "disagree": 0}, "on_each_pair's_order": {"agree": 1, "disagree": 0}, "mean_difference": -0.285, "mean_absolute_difference_as_percent_of_the_mean_size": 36.5, "mean_absolute_difference_in_changes_between_members_as_percent_of_their_mean_size": 13.0}, "rev-vdW-DF2 against r²SCAN+rVV10": {"on_each_member's_sign": {"agree": 2, "disagree": 0}, "on_each_pair's_order": {"agree": 1, "disagree": 0}, "mean_difference": 0.25, "mean_absolute_difference_as_percent_of_the_mean_size": 32.1, "mean_absolute_difference_in_changes_between_members_as_percent_of_their_mean_size": 25.9}, "ωB97M-V against r²SCAN+rVV10": {"on_each_member's_sign": {"agree": 2, "disagree": 0}, "on_each_pair's_order": {"agree": 1, "disagree": 0}, "mean_difference": -0.025, "mean_absolute_difference_as_percent_of_the_mean_size": 27.6, "mean_absolute_difference_in_changes_between_members_as_percent_of_their_mean_size": 79.6}, "RPBE against r²SCAN+rVV10": {"on_each_member's_sign": {"agree": 0, "disagree": 2}, "on_each_pair's_order": {"agree": 0, "disagree": 1}, "mean_difference": 2.91, "mean_absolute_difference_as_percent_of_the_mean_size": 373.1, "mean_absolute_difference_in_changes_between_members_as_percent_of_their_mean_size": 233.3}}}, {"quantity": "the adsorption energy, in eV", "methods_and_checks": ["Plane-wave PAW DFT on slabs in the DFT code, with no zero-point terms. A learned potential proposed the structures, r²SCAN+rVV10 converged them, and any other method is a single point on those. This sort of step missed our check against measurements. Against 4 measured apparent activation energies, of silanes with silica's OH and of water with Al–CH₃, with zero-point terms added, r²SCAN+rVV10 was off by 0.27 eV on average (31% of their mean size), and too low in 2. On the same structures the error was 0.26 eV (30%) in HSE06-D3(BJ), 0.28 eV (33%) in rev-vdW-DF2, 0.48 eV (56%) in RPBE. Of 5 differences over 0.3 eV between those cases, r²SCAN+rVV10 had the right sign in 3, and was off by 0.45 eV (55%) on average. One reference was measured in supercritical CO₂, and one is our slope through two measured rates. No barrier of a metal precursor, or on a nitride, was checked. As a rough test of energies, one molecule's ligand exchanges in r²SCAN+rVV10 released this share of a whole cycle's measured heat, which includes the film's condensation: 72% for Al₂O₃. RPBE has no dispersion term, so can put a state that dispersion binds, as it does a large adsorbed molecule, far too high. The methods' agreement is therefore also counted without it."], "members": [{"member": "Cp", "note": "Its value was withheld."}, {"member": "EtCp", "note": "Its own record lists a doubt.", "r²SCAN+rVV10": -1.52, "HSE06-D3(BJ)": -1.92, "rev-vdW-DF2": -1.24, "RPBE": 0.85, "ωB97M-V": -1.5}, {"member": "iPr-amd", "note": "Its own record lists a doubt.", "r²SCAN+rVV10": -1.43, "HSE06-D3(BJ)": -1.69, "rev-vdW-DF2": -1.14, "RPBE": 1.7, "ωB97M-V": -1.69}], "agreement": {"margin": 0.03, "all methods but RPBE": {"on_each_member's_sign": {"agree": 2, "disagree": 0}, "on_each_pair's_order": {"agree": 0, "disagree": 1}}, "all methods": {"on_each_member's_sign": {"agree": 0, "disagree": 2}, "on_each_pair's_order": {"agree": 0, "disagree": 1}}, "HSE06-D3(BJ) against r²SCAN+rVV10": {"on_each_member's_sign": {"agree": 2, "disagree": 0}, "on_each_pair's_order": {"agree": 1, "disagree": 0}, "mean_difference": -0.33, "mean_absolute_difference_as_percent_of_the_mean_size": 22.4, "mean_absolute_difference_in_changes_between_members_as_percent_of_their_mean_size": 155.6}, "rev-vdW-DF2 against r²SCAN+rVV10": {"on_each_member's_sign": {"agree": 2, "disagree": 0}, "on_each_pair's_order": {"agree": 1, "disagree": 0}, "mean_difference": 0.285, "mean_absolute_difference_as_percent_of_the_mean_size": 19.3, "mean_absolute_difference_in_changes_between_members_as_percent_of_their_mean_size": 11.1}, "ωB97M-V against r²SCAN+rVV10": {"on_each_member's_sign": {"agree": 2, "disagree": 0}, "on_each_pair's_order": {"agree": 0, "disagree": 1}, "mean_difference": -0.12, "mean_absolute_difference_as_percent_of_the_mean_size": 9.5, "mean_absolute_difference_in_changes_between_members_as_percent_of_their_mean_size": 311.1}, "RPBE against r²SCAN+rVV10": {"on_each_member's_sign": {"agree": 0, "disagree": 2}, "on_each_pair's_order": {"agree": 1, "disagree": 0}, "mean_difference": 2.75, "mean_absolute_difference_as_percent_of_the_mean_size": 186.4, "mean_absolute_difference_in_changes_between_members_as_percent_of_their_mean_size": 844.4}}}, {"quantity": "the reaction energy, in eV", "methods_and_checks": ["Plane-wave PAW DFT on slabs in the DFT code, with no zero-point terms. A learned potential proposed the structures, r²SCAN+rVV10 converged them, and any other method is a single point on those. This sort of step missed our check against measurements. Against 4 measured apparent activation energies, of silanes with silica's OH and of water with Al–CH₃, with zero-point terms added, r²SCAN+rVV10 was off by 0.27 eV on average (31% of their mean size), and too low in 2. On the same structures the error was 0.26 eV (30%) in HSE06-D3(BJ), 0.28 eV (33%) in rev-vdW-DF2, 0.48 eV (56%) in RPBE. Of 5 differences over 0.3 eV between those cases, r²SCAN+rVV10 had the right sign in 3, and was off by 0.45 eV (55%) on average. One reference was measured in supercritical CO₂, and one is our slope through two measured rates. No barrier of a metal precursor, or on a nitride, was checked. As a rough test of energies, one molecule's ligand exchanges in r²SCAN+rVV10 released this share of a whole cycle's measured heat, which includes the film's condensation: 72% for Al₂O₃. RPBE has no dispersion term, so can put a state that dispersion binds, as it does a large adsorbed molecule, far too high. The methods' agreement is therefore also counted without it."], "members": [{"member": "Cp", "note": "Its own record lists a doubt. Its largest rise ends at a product far above its lowest.", "r²SCAN+rVV10": -0.7, "HSE06-D3(BJ)": -0.96, "rev-vdW-DF2": -0.64, "RPBE": -0.2}, {"member": "EtCp", "note": "Its own record lists a doubt. In RPBE another of its products lies lower.", "r²SCAN+rVV10": -0.87, "HSE06-D3(BJ)": -1.18, "rev-vdW-DF2": -0.68, "RPBE": 0.04, "ωB97M-V": -0.97}, {"member": "iPr-amd", "note": "Its own record lists a doubt.", "r²SCAN+rVV10": -0.81, "HSE06-D3(BJ)": -1.01, "rev-vdW-DF2": -0.55, "RPBE": 0.49, "ωB97M-V": -0.95}], "agreement": {"margin": 0.03, "all methods but RPBE": {"on_each_member's_sign": {"agree": 3, "disagree": 0}, "on_each_pair's_order": {"agree": 1, "disagree": 1, "too_close_to_tell": 1}}, "all methods": {"on_each_member's_sign": {"agree": 1, "disagree": 2}, "on_each_pair's_order": {"agree": 0, "disagree": 2, "too_close_to_tell": 1}}, "HSE06-D3(BJ) against r²SCAN+rVV10": {"on_each_member's_sign": {"agree": 3, "disagree": 0}, "on_each_pair's_order": {"agree": 3, "disagree": 0}, "mean_difference": -0.257, "mean_absolute_difference_as_percent_of_the_mean_size": 32.4, "mean_absolute_difference_in_changes_between_members_as_percent_of_their_mean_size": 64.7}, "rev-vdW-DF2 against r²SCAN+rVV10": {"on_each_member's_sign": {"agree": 3, "disagree": 0}, "on_each_pair's_order": {"agree": 2, "disagree": 1}, "mean_difference": 0.17, "mean_absolute_difference_as_percent_of_the_mean_size": 21.4, "mean_absolute_difference_in_changes_between_members_as_percent_of_their_mean_size": 117.6}, "ωB97M-V against r²SCAN+rVV10": {"on_each_member's_sign": {"agree": 2, "disagree": 0}, "on_each_pair's_order": {"agree": 0, "disagree": 0, "too_close_to_tell": 1}, "mean_difference": -0.12, "mean_absolute_difference_as_percent_of_the_mean_size": 14.3, "mean_absolute_difference_in_changes_between_members_as_percent_of_their_mean_size": 66.7}, "RPBE against r²SCAN+rVV10": {"on_each_member's_sign": {"agree": 1, "disagree": 2}, "on_each_pair's_order": {"agree": 1, "disagree": 2}, "mean_difference": 0.903, "mean_absolute_difference_as_percent_of_the_mean_size": 113.9, "mean_absolute_difference_in_changes_between_members_as_percent_of_their_mean_size": 470.6}}}]}